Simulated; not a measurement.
{"formula": "Cu2NiGaS4", "space_group": "I-42m", "property": "altermagnetism and spin splitting", "method": {"name": "r²SCAN", "program": "dft", "known_error": "Its classing of a given order agreed with a second analysis for all 137 antiferromagnets in our tests, so it is as sure as the calculated order and structure."}, "notes": ["The remaining notes are on the crystal's structure and ground state.", "Without a U, r²SCAN can turn an insulating sulfide or selenide with moments into a metal, as r²SCAN did GaV₄S₈ in our tests, though most such metals had no gap in HSE06 either.", "r²SCAN can give a metal moments that are too large, or that the real one lacks, and can choose the wrong order."], "caution": "The crystal's structure or ground state is in some doubt; see the notes after the results.", "values": {"is_altermagnet": false, "largest_spin_moment_within_a_sphere_μB": 1.24}, "structure": {"cell": {"a": 5.228, "c": 10.457}, "sites": [["Cu", "4d", 0, 0.5, 0.25], ["Ni", "2a", 0, 0, 0], ["Ga", "2b", 0, 0, 0.5], ["S", "8i", 0.245, 0.245, 0.1246]], "relaxed_in": "r²SCAN", "starting_structure": "a calculated one from the Alexandria database"}, "ground_state": {"method": "r²SCAN", "program": "dft", "energy_above_hull_meV_per_atom": 27, "magnetic_order": "antiferromagnetic"}, "notes_on_the_results": {"notes": ["In the calculated order, spins are opposed in 1/4 of the Ni–Ni pairs at 5.23 Å and in 3/4 at 6.40 Å. The real crystal's pattern can be another.", "It isn't an altermagnet, since a translation takes one spin's atoms to the other's, which makes the two spins' bands the same at every k-point. None of the orders that were searched is one.", "The remaining notes are on the crystal's structure and ground state.", "In its magnetic order, a distortion shifts atoms by up to 0.09 Å, which is averaged out in the structure that is given."]}}